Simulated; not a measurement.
{"formula": "LiAlB2O5", "space_group": "C2/c", "property": "dielectric response", "method": {"name": "r²SCAN perturbation theory, at 0 K", "program": "dft", "known_error": "In our tests against measurements, in r²SCAN, electronic permittivities of main-group and closed-shell compounds were typically 4% too high (65 crystals), and static ones under 20 were 4% off (85, mostly measured at room temperature)."}, "notes": ["The indices and the reflectance, at normal incidence, hold well below the gap and above the vibrations, and the polarisability is by Clausius and Mossotti's relation. A single permittivity is a mean over directions, and the single index and the reflectance follow from the mean electronic permittivity. The principal indices are listed lowest first, and the birefringence is their spread.", "Tensors have x along a and y in the plane of a and b, and a Born tensor is that of the atom at its site's listed position, with a row for each direction of the field. An element's sites are numbered in the structure's order.", "The listed frequencies are harmonic, at Γ and transverse, with each degenerate set given once. Stability away from Γ wasn't calculated.", "The remaining notes are on the crystal's structure and ground state.", "The gap in r²SCAN is typically 20 to 30% too narrow, by our tests."], "values": {"static_permittivity": 4.66, "electronic_permittivity": 2.34, "ionic_permittivity": 2.32, "refractive_index": 1.53, "principal_refractive_indices": [1.5, 1.523, 1.569], "birefringence": 0.07, "reflectance_below_the_gap": 0.044, "electronic_polarisability_Å3_per_formula_unit": 7.44, "static_permittivity_tensor": [[4.61, 0, 0.07], [0, 5.01, 0], [0.07, 0, 4.37]], "electronic_permittivity_tensor": [[2.25, 0, 0.03], [0, 2.32, 0], [0.03, 0, 2.46]], "born_charges_e": [{"site": "Li1", "mean": 1.03, "tensor": [[0.93, 0, -0.11], [0, 0.88, 0], [-0.14, 0, 1.28]]}, {"site": "Li2", "mean": 1.09, "tensor": [[1.14, 0, 0.08], [0, 1.11, 0], [0.06, 0, 1.02]]}, {"site": "Al", "mean": 2.74, "tensor": [[2.51, 0.18, -0.16], [0.2, 2.69, 0.09], [0.09, 0.38, 3.02]]}, {"site": "B1", "mean": 2.04, "tensor": [[1.66, -0.92, 0.34], [-0.96, 1.74, -0.05], [0.25, -0.01, 2.72]]}, {"site": "B2", "mean": 2.08, "tensor": [[1.65, 1.01, 0.14], [0.98, 2.09, -0.24], [-0.01, -0.38, 2.51]]}, {"site": "O1", "mean": -1.65, "tensor": [[-1.53, -0.58, -0.46], [-0.6, -1.55, -0.47], [-0.49, -0.5, -1.86]]}, {"site": "O2", "mean": -1.55, "tensor": [[-1.18, 0.27, -0.15], [0.28, -1.16, -0.18], [-0.08, -0.22, -2.3]]}, {"site": "O3", "mean": -1.52, "tensor": [[-1.49, 0.93, -0.25], [0.93, -1.65, 0.2], [-0.21, 0.17, -1.43]]}, {"site": "O4", "mean": -1.55, "tensor": [[-1.14, 0.31, 0.09], [0.31, -1.39, -0.42], [0.11, -0.45, -2.1]]}, {"site": "O5", "mean": -1.67, "tensor": [[-1.51, -0.64, 0.47], [-0.61, -1.78, 0.46], [0.38, 0.43, -1.71]]}], "infrared_active_frequencies_cm-1": [93, 121, 122, 153, 167, 194, 204, 210, 228, 229, 250, 260, 270, 285, 286, 305, 327, 359, 398, 399, 434, 434, 458, 471, 524, 546, 563, 646, 674, 682, 682, 687, 707, 709, 714, 735, 741, 784, 806, 913, 960, 1088, 1090, 1205, 1206, 1320, 1327, 1395, 1403, 1414, 1533], "permittivity_that_each_adds": [0.02, 0.07, 0.01, 0.05, 0.05, 0.0, 0.0, 0.09, 0.01, 0.05, 0.05, 0.02, 0.04, 0.03, 0.0, 0.26, 0.2, 0.07, 0.02, 0.04, 0.03, 0.0, 0.05, 0.14, 0.02, 0.01, 0.13, 0.01, 0.01, 0.02, 0.01, 0.05, 0.05, 0.01, 0.08, 0.03, 0.05, 0.03, 0.06, 0.01, 0.01, 0.01, 0.01, 0.1, 0.11, 0.0, 0.01, 0.02, 0.02, 0.15, 0.0], "other_optical_frequencies_cm-1": [91, 97, 107, 119, 124, 133, 139, 158, 179, 198, 200, 211, 222, 251, 260, 281, 296, 300, 325, 337, 360, 383, 394, 418, 446, 469, 501, 528, 530, 575, 640, 661, 667, 695, 700, 712, 720, 728, 739, 757, 782, 805, 911, 957, 1085, 1088, 1190, 1191, 1345, 1355, 1408, 1412, 1423, 1524], "highest_polar_longitudinal_frequency_cm-1": 1563}, "structure": {"cell": {"a": 9.903, "b": 10.067, "c": 9.334, "beta": 120.03}, "sites": [["Li", "4e", 0, 0.1201, 0.25], ["Li", "4e", 0, 0.6634, 0.25], ["Al", "8f", 0.1956, 0.3472, 0.1515], ["B", "8f", 0.0671, 0.1695, 0.5274], ["B", "8f", 0.2316, 0.4923, 0.9056], ["O", "8f", 0.0576, 0.2219, 0.1085], ["O", "8f", 0.1194, 0.2051, 0.686], ["O", "8f", 0.1409, 0.0707, 0.4827], ["O", "8f", 0.1569, 0.4832, 0.242], ["O", "8f", 0.1863, 0.3905, 0.9669]], "relaxed_in": "r²SCAN", "starting_structure": "a calculated one from the Materials Project"}, "ground_state": {"method": "r²SCAN", "program": "dft", "energy_above_hull_meV_per_atom": 18, "magnetic_order": "none"}, "notes_on_the_results": {"notes": ["Of the 2.32 that the ions add to the mean permittivity, 0.26 comes from the vibration at 305 cm⁻¹ (kinetic energy 66% Li and 27% O) and 0.20 from that at 327 cm⁻¹ (44% O, 37% Li and 12% Al). The polar vibrations' mean frequency, weighted by what each adds and taken over inverse squares, is 356 cm⁻¹. That leaves out those under 153 cm⁻¹, which together add only 0.10.", "The lowest optical vibration's kinetic energy is 57% O, 25% Al and 16% B, and the highest one's 71% B and 28% O.", "The structure's symmetry forbids piezoelectricity."]}, "run_times": {"this_property": ["r²SCAN DFPT Γ-point phonons, permittivity and Born charges with their ground state (36 atoms, 32 k-points, further k-points of its own for the field's response): 65 s on 16 vCPUs (AMD EPYC)."]}}